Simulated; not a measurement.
{"formula": "InAlSe3", "space_group": "Cmc2_1", "property": "piezoelectric response", "method": {"name": "r²SCAN+rVV10, from the Berry phases and stresses of strained cells, the Born charges and the vibrations at Γ, at 0 K, with the response to a field in r²SCAN", "program": "dft", "known_error": "In our tests of r²SCAN on three crystals like wurtzite, d₃₃ was 2 to 20% from the measured one, and a soft crystal's coefficients, or those whose electrons' and atoms' parts largely cancel, can be much further off."}, "notes": ["The coefficients are the independent ones of one domain, in Voigt's notation, with x along a and y in the plane of a and b. e is for a held strain, and d for a free crystal. Both change sign in the inverted crystal.", "The remaining notes are on the crystal's structure and ground state.", "The gap in r²SCAN+rVV10 is typically 20 to 30% too narrow, by our tests."], "caution": "Some of these results are doubtful; see the notes after them.", "structure": {"cell": {"a": 3.927, "b": 20.327, "c": 6.438}, "sites": [["In", "4a", 0, 0.1652, 0], ["Al", "4a", 0, 0.3828, 0.0633], ["Se", "4a", 0, 0.0638, 0.7053], ["Se", "4a", 0, 0.2784, 0.2465], ["Se", "4a", 0, 0.3973, 0.6995]], "relaxed_in": "r²SCAN+rVV10", "starting_structure": "a calculated one from the Alexandria database"}, "values": {"largest_longitudinal_e_C_per_m2": 0.28, "largest_longitudinal_d_pC_per_N": null, "largest_shear_d_pC_per_N": null, "size_of_hydrostatic_d_pC_per_N": 1.3, "largest_longitudinal_g_mV_m_per_N": null, "largest_thickness_coupling_k2_percent": 0.6, "largest_shear_thickness_coupling_k2_percent": null, "largest_clamped_film_e31f_C_per_m2": 0.17, "largest_harvesting_figure_GPa": 0.31, "e_C_per_m2": {"e15": 0.09, "e24": 0.04, "e31": 0.04, "e32": 0.01, "e33": -0.28}, "d_pC_per_N": null, "elastic_constants_GPa": {"C11": 97.9, "C12": 18.5, "C13": 26.9, "C22": 35.5, "C23": 10.8, "C33": 107, "C44": 3.3, "C55": 24.7, "C66": 12.9}}, "ground_state": {"method": "r²SCAN+rVV10", "program": "dft", "energy_above_hull_meV_per_atom": 8, "magnetic_order": "none"}, "notes_on_the_results": {"notes": ["Strain coefficients, for a free crystal, as calculated but too unsure to count: d₁₅ = 3.5, d₂₄ = 12.7, d₃₁ = 1.1, d₃₂ = 0.5 and d₃₃ = −2.9 pC/N.", "The longitudinal e is largest in size along c, at −0.28 C/m². Of that, +0.34 comes from the electrons with the atoms held, and −0.62 from the atoms' shifts, to which the vibration at 90 cm⁻¹ (72% Se and 24% In, by kinetic energy) gives −0.37.", "A plate's most nearly longitudinal thickness vibration has a coupling k² of up to 0.6%, with the plate's normal along c. Along it, the static permittivity with the cell held is 14.1, and the stiffness against stretching is 107 GPa. A shear thickness vibration's k² is too unsure to count as a result, since a small error in the forces would change it by more than a quarter.", "In a film that its substrate holds in the plane, the transverse coefficient e₃₁,f, which is the charge on its faces for a stretch in the plane, is up to 0.17 C/m² in size, with the film's normal along (x, y, z) = (0.88, 0.00, 0.47). With that normal, e₃₁,f is −0.17 C/m² for a stretch along (x, y, z) = (−0.47, 0.00, 0.88), against −0.01 for one across that. Of the −0.17, +0.25 comes from the electrons with the atoms held, and −0.42 from the atoms' shifts, to which the vibration at 311 cm⁻¹ (75% Al and 25% Se, by kinetic energy) gives −0.29. The harvesting figure e₃₁,f²/ε is up to 0.31 GPa, with the normal along (x, y, z) = (0.00, 0.98, 0.18), where e₃₁,f is 0.15 C/m² in size and the film's relative permittivity is 7.8.", "The strain coefficients d are too unsure to count one by one, since together they would change by more than a quarter with C₁₁, C₂₂, … C₆₆ each 1 GPa stiffer and the vibrations stiffer by their likely error. Most of that change comes from the elastic constants. So stiffened, the largest longitudinal d would be 2.8 pC/N, a plate's largest voltage coefficient g would be 29.9 mV m/N and the largest shear coefficient would be 6.8 pC/N. The hydrostatic coefficient, which is the polarisation that an equal pressure on all sides gives, is less sensitive, and is 1.3 pC/N in size. For a field along the polar axis, in whichever sense gives the larger result, the least of the three principal strain coefficients is −1.1 pC/N.", "Those oversensitive figures came out as follows: the shear k² 0.8%, the largest longitudinal d 4.6 pC/N, a plate's largest g 56.3 mV m/N and the largest shear coefficient 12.7 pC/N.", "The remaining notes are on the crystal's structure and ground state.", "The crystal lies 8 meV per atom above another structure of this formula, one from the Materials Project in space group P6_1."]}, "run_times": {"this_property": ["r²SCAN+rVV10 finite-difference Γ-point phonons with their ground state (10 atoms, 60 k-points): 48 s on 16 vCPUs (AMD EPYC).", "r²SCAN DFPT permittivity and Born charges with their ground state (10 atoms, 60 k-points, further k-points of its own for the field's response): 41 s on 16 vCPUs (AMD EPYC).", "r²SCAN+rVV10 single point with Berry-phase polarisation, 7 runs (10 atoms, 405 k-points): 14 to 24 s each on 16 vCPUs, summing to 2.2 min.", "Together these used 60 vCPU-minutes."]}}